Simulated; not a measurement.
{"formula": "MnCl2·2H2O", "space_group": "C2/m", "property": "orbital make-up of the electronic states", "method": {"name": "r²SCAN+U+rVV10 (U = 1.7 eV on Mn), with Löwdin's projections of the states", "program": "our DFT code", "known_error": "In our tests on eleven compounds of Cr to Ni, VASP's U, which acts on other orbitals than our DFT code's, gave the d states 1 to 9 points more of the valence edge, in one made the lowest empty state another band's, and moved the d states' centre up by up to 0.4 eV and the anion's p down by up to 0.6 in the five where those were compared, while another choice of orbitals often changes a share by 10 to 60% of itself."}, "notes": ["Our DFT code projects the states on free atoms' orbitals, made orthogonal by Löwdin's method, and our own script averages over energy, so counts and shares are approximate.", "A shell's centre is the mean energy of the middle 80% of its filled states, over all its element's atoms, and its marks are the means around their 10% and 90% points. Its count includes its share of the bonds, so a formally empty shell has one too.", "What a shell has below the lowest energy that is counted, as in the 2s bands of N, O and F, is left out, so its count can be short.", "Energies are from the valence-band top, and states are counted down to −12 eV. A shell may have gaps between its marks, so its centre is a mean and needn't be a level. Weight in a distant band can pull a mark far out, and the centre too.", "The U lowers the filled states of the shell that it acts on and raises the empty ones, so these figures depend on its size.", "The shares of the highest filled and the lowest empty state are means over any states that are degenerate with them. Those within 0.3 eV can differ, since a flatter band nearby can outweigh that state.", "The rest of the states lies in shells that aren't named, such as most elements' outer s, or in no orbital, as between the atoms. At the lowest empty state it is so large that the named shells are a poor description. Most metals' empty p shells aren't projected on, so their neighbours' counts and shares take in part of that weight.", "The remaining notes are on the crystal's structure and ground state.", "In our tests on oxides of divalent Mn or Ni, the gap in r²SCAN with a U was mostly too narrow, by up to 1.8 eV.", "r²SCAN+U+rVV10 can choose the wrong magnetic order, or give one to a crystal that really has none."], "values": {"filled_shells": {"Mn 3d": {"electrons_per_atom": 5.2, "centre_eV": -2.35, "lower_mark_eV": -4.1, "upper_mark_eV": -0.3}, "O 2p": {"electrons_per_atom": 5.1, "centre_eV": -5.03, "lower_mark_eV": -8.3, "upper_mark_eV": -1.8}, "H 1s": {"electrons_per_atom": 0.4, "centre_eV": -7.84, "lower_mark_eV": -8.4, "upper_mark_eV": -4.5}, "Cl 3p": {"electrons_per_atom": 5.6, "centre_eV": -2.34, "lower_mark_eV": -3.8, "upper_mark_eV": -1.1}}, "shares_within_0.3_eV_of_the_valence_band_top_percent": {"Mn 3d": 47, "Cl 3p": 41, "O 2p": 8, "H 1s": 1, "the rest": 3}, "shares_within_0.3_eV_of_the_conduction_band_bottom_percent": {"Mn 3d": 44, "H 1s": 16, "Cl 3p": 1, "O 2p": 1, "the rest": 38}, "shares_of_the_highest_filled_state_percent": {"Cl 3p": 63, "Mn 3d": 36, "the rest": 1}, "shares_of_the_lowest_empty_state_percent": {"H 1s": 31, "Mn 3d": 2, "Cl 3p": 1, "O 2p": 1, "the rest": 65}}, "structure": {"cell": {"a": 7.232, "b": 8.659, "c": 3.666, "beta": 97.5}, "sites": [["Mn", "2a", 0, 0, 0], ["O", "4g", 0, 0.2457, 0], ["H", "8j", 0.0825, 0.3126, 0.1608], ["Cl", "4i", 0.2478, 0, 0.5517]], "relaxed_in": "r²SCAN+U+rVV10 (U = 1.7 eV on Mn)", "starting_structure": "a measured one from the Crystallography Open Database"}, "ground_state": {"method": "r²SCAN+U+rVV10", "program": "our DFT code", "energy_above_hull_meV_per_atom": 0, "magnetic_order": "antiferromagnetic"}, "run_times": {"this_property": ["Our DFT code, r²SCAN+U+rVV10 single point with density of states (18 atoms, 100 k-points, 800-point k-mesh for the density of states, spin-polarised): 16 s on 16 vCPUs (AMD EPYC)."]}}